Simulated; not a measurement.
{"formula": "NdIr2", "space_group": "Fd-3m", "property": "relaxed structure and formation energy", "method": {"name": "r²SCAN", "program": "our DFT code", "known_error": "On compounds of trivalent lanthanides with 4f in the core in our tests, it missed measured volumes by 1.5% and five formation enthalpies by 0.1 eV per atom on average. Its competing phases and elements may have used one too. Put on one zero, their energies agreed within 0.13 meV per atom in nine of ten, but about one magnetic run in fifty ended in another state."}, "notes": ["A learned potential took the relaxation's first steps, and DFT finished it. No distortion of lower symmetry was looked for, except any that an order of spins or orbitals brings, so the crystal may be unstable against one.", "The values with spin–orbit coupling rest on a further run, with no atom moved. All the others leave it out. In our tests on six compounds, our DFT code and VASP differed by 0.01 eV per atom on average in the coupling's effect on the formation energy. The coupling's change in the states at the Fermi level is from a coarse mesh of k-points, which in our tests left it up to 0.06 per eV per atom off.", "The hull is built from a list of measured and predicted phases of these elements, in the same method. Most of those were relaxed by a learned potential and then loosely by DFT, which in a few left the potential's cell as it was.", "The states at the Fermi level are averaged over about 0.1 eV.", "The formation energy is relative to double hcp Nd and fcc Ir.", "Our list of phases has no other structure of this formula, so none was compared.", "Nd is calculated as trivalent, with its 4f electrons held in the core, so their moment and levels are left out. Its PAW file is pslibrary's, regenerated with an added f projector that was set by agreement with VASP.", "Holding 4f in the core leaves false steps in formation energy from one lanthanide to the next. The energy above the hull mostly cancels these steps. A frozen 4f shell overstates the lanthanides' contraction. In our r²SCAN tests against measured cells, insulators' volumes were typically 2% too large with Pr or Nd and 1 to 2% too small with Dy to Tm, against 0.5% too large with Y, La or Lu.", "Its values with spin–orbit coupling are our DFT code's without it, plus the changes that VASP finds in r²SCAN, since our DFT code can't add it with our PAW files that hold 4f electrons in the core."], "values": {"formation_energy_eV_per_atom": -0.775, "energy_above_hull_meV_per_atom": 0, "band_gap_eV": 0.0, "states_at_fermi_level_per_eV_per_atom": 0.4, "unenhanced_sommerfeld_coefficient_mJ_per_K2_per_mol_of_atoms": 0.94, "density_g_per_cm3": 15.7, "volume_Å3_per_atom": 18.64, "magnetic_order_without_4f_moments": "none", "formation_energy_with_spin_orbit_eV_per_atom": -0.795, "band_gap_with_spin_orbit_eV": 0.0, "states_at_fermi_level_with_spin_orbit_per_eV_per_atom": 0.54, "dimensions_of_bonding": 3, "is_polar": false, "nearest_neighbours_Å": {"Ir–Ir": 2.7, "Nd–Ir": 3.17}, "neighbours": {"Nd": "12 Ir at 3.17 Å and 4 Nd at 3.31 Å", "Ir": "6 Ir at 2.70 Å and 6 Nd at 3.17 Å [icosahedron]"}, "lowest_mixture_of_other_formulas": [{"formula": "Nd2Ir3", "space_group": "Cmce", "share_of_atoms": 0.556, "formation_energy_eV_per_atom": -0.707, "structure_is_by_analogy": true}, {"formula": "NdIr3", "space_group": "R-3m", "share_of_atoms": 0.444, "formation_energy_eV_per_atom": -0.582, "structure_is_from": "the Materials Project"}], "energy_above_that_mixture_meV_per_atom": -124}, "measured": ["Measured at an unlisted temperature: a = 7.605 Å (Lawrence et al., Physical Review B 29, 568, 1984; COD 1538594). The relaxed volume is 1.7% larger.", "The measured enthalpy of formation is −0.701 ± 0.016 eV per atom, by direct synthesis calorimetry, taken here to be of the form with space group Fd-3m (Guo and Kleppa, Metallurgical and Materials Transactions B, 1995).", "A measured enthalpy of formation is usually for about 298 K, and from the elements in their standard states. It includes zero-point motion and the heat that the compound and its elements take up from 0 K, which a calculated formation energy leaves out.", "Measured: formation enthalpy -202.8 kJ/mol (powder, direct synthesis calorimetry).", "Measured: formation enthalpy -203 kJ/mol (give or take 0.016, by direct synthesis calorimetry).", "Measured: formation enthalpy -203 kJ/mol, or -0.701 eV per atom (give or take 0.016, by direct synthesis calorimetry).", "Measured: volume 18.33 Å³/atom (diffraction)."], "structure": {"origin_choice": 2, "cell": {"a": 7.648}, "sites": [["Nd", "8a", 0.125, 0.125, 0.125], ["Ir", "16d", 0.5, 0.5, 0.5]], "relaxed_in": "r²SCAN", "before_relaxation": {"source": "a measured one from the Crystallography Open Database", "space_group": "Fd-3m", "origin_choice": 2, "cell": {"a": 7.605}, "sites": [["Nd", "8a", 0.125, 0.125, 0.125], ["Ir", "16d", 0.5, 0.5, 0.5]]}}, "notes_on_the_results": {"notes": ["The relaxed crystal is itself among the listed phases, one from the Materials Project, and the Materials Project or the COD lists a sample in its space group.", "No lower state came from starting with parallel spins."]}, "run_times": {"relaxation_and_ground_state": ["Our DFT code, r²SCAN single point, 5 runs (6 atoms): from 4 s to 5 s (both of those: 7×7×7 k-mesh, spin-polarised, light settings) on 4 vCPUs (AMD EPYC), summing to 23 s.", "Our DFT code, r²SCAN relaxation (6 atoms, 7×7×7 k-mesh, 4 steps): 5 s on 4 vCPUs (AMD EPYC).", "Our DFT code, r²SCAN single point with band energies (6 atoms, 432 k-points, bands at 72 k-points): 6 s on 4 vCPUs (AMD EPYC)."]}}